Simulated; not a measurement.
{"material": "amorphous Nd₁O₀.₉₁N₀.₃₉ on 4H-SiC", "family": "amorphous insulators on GaN and silicon carbide", "design": {"channel": "4H-SiC", "host": "Nd", "guest": null, "share": 0.4, "nitrogen": 0.3}, "what": "one periodic stack of amorphous Nd₁O₀.₉₁N₀.₃₉ and 4H-SiC(0001), with two interfaces", "formula": "Nd38C120H24N18O42Si120", "method": "Quenched from the melt with the learned potential PET-MAD, and partly relaxed in r²SCAN (our DFT code) with the channel's inner planes held. The barriers use this stack's line-up, HSE06 edges for the channel, and dielectric-dependent PBE0 edges for the vibrating glass. The channel is two mirrored halves, whose backs are capped with hydrogen and face each other across a gap.", "check_against_measurements": {"summary": "Barriers for holes were compared with 18 photoemission values from three groups, mostly of simple oxides on GaN. A change of insulator within one group's values was 0.63 eV off, against 1.03 eV for predicting no change, but among the metal oxides alone it was hardly better than predicting no change. Barriers for electrons failed the same check (1.6 eV off, no better than no change), and oxynitrides, the interface's own dipole and the other properties are unchecked.", "properties": {"barrier for holes": {"bar": "missed, with an error in a change of 0.63 eV, where 0.5 was allowed and predicting no change gives 1.03", "least_change_taken_as_resolved": "0.65 eV"}}, "failed": {"barrier for electrons": "an error in a change of 1.63 eV, against a bar of 0.50 and 1.60 for predicting no change"}}, "known_limit": "Against 12 measured cases on GaN and SiC, ten of this method's conduction edges were within about 0.8 eV, as often high as low. MgO's was about 3 eV too low, and that of an oxide of Al and Ti 1.5 eV too high. So a change in the barrier for electrons between insulators was no better than predicting none. Where our DFT code holds a lanthanide's 4f shell in the core, it uses pslibrary's PAW files with an added f projector. That projector was set by agreement with VASP, so a repeat in VASP isn't wholly independent.", "caveats": ["The learned potential treated Nd as La. DFT has Nd with its 4f shell in the core, so the edges leave out any 4f levels.", "By our own rule, a cell is partly crystallised if its cations' strongest Bragg peak is over half a perfect crystal's. Glassy ones have 0.15 to 0.4 of it, and some lie between.", "The hybrid's gaps of these glasses can miss those of real films by about 2 eV either way. Silica's is 9.9 eV against a measured 8.9 (Afanas'ev and Stesmans, 2000), and MgO's barriers on GaN are 2.3 eV for holes and 0.1 for electrons, against a measured 1.2 and 2.8 (Supardan and colleagues, 2019)."], "quench_ps": 13.8, "partly_crystallised": false, "strongest_bragg_peak_of_the_cations": 0.27, "barriers_ev": {"electrons": -0.622, "holes": 0.301}, "r2scan_gap_at_one_k_point_ev": 0.731, "largest_force_left_ev_angstrom": 0.328, "structure_from_learned_potential": {"lattice_angstrom": [[9.228, 5.328, 0.0], [-9.228, 5.328, 0.0], [0.0, 0.0, 48.683]], "sites_fractional": [["Si", 0.0002, 0.4988, 0.556], ["Si", 0.1564, 0.8288, 0.5637], ["Si", 0.9995, 0.0045, 0.5646], ["Si", 0.1664, 0.3422, 0.5635], ["Si", 0.3306, 0.6722, 0.5644], ["Si", 0.3307, 0.1623, 0.5665], ["Si", 0.4962, 0.5027, 0.5666], ["Si", 0.6694, 0.8361, 0.5672], ["Si", 0.502, 0.0057, 0.5661], ["Si", 0.6654, 0.3306, 0.5541], ["Si", 0.826, 0.6519, 0.5657], ["Si", 0.8376, 0.1756, 0.5616], ["C", 0.1653, 0.6691, 0.5491], ["C", 0.3291, 0.9968, 0.5516], ["C", 0.1682, 0.1711, 0.5515], ["C", 0.3338, 0.5055, 0.5508], ["C", 0.5013, 0.8369, 0.5522], ["C", 0.4983, 0.3333, 0.5517], ["C", 0.6653, 0.6653, 0.5521], ["C", 0.8333, 0.0036, 0.5511], ["C", 0.6661, 0.1646, 0.5486], ["C", 0.8328, 0.4979, 0.5477], ["C", 0.9918, 0.8305, 0.5515], ["C", 0.0023, 0.3348, 0.5474], ["Si", 0.1674, 0.6677, 0.5105], ["Si", 0.3321, 0.999, 0.5124], ["Si", 0.1669, 0.1669, 0.5123], ["Si", 0.3344, 0.5017, 0.512], ["Si", 0.5005, 0.8338, 0.5127], ["Si", 0.4984, 0.3333, 0.5113], ["Si", 0.6662, 0.6673, 0.5128], ["Si", 0.833, 0.9997, 0.5121], ["Si", 0.6659, 0.1647, 0.5101], ["Si", 0.8336, 0.5008, 0.5093], ["Si", 0.9979, 0.8332, 0.5122], ["Si", 0.001, 0.3331, 0.5097], ["C", 0.1667, 0.5, 0.4984], ["C", 0.3333, 0.8333, 0.4984], ["C", 0.1667, 1.0, 0.4984], ["C", 0.3333, 0.3333, 0.4984], ["C", 0.5, 0.6667, 0.4984], ["C", 0.5, 0.1667, 0.4984], ["C", 0.6667, 0.5, 0.4984], ["C", 0.8333, 0.8333, 0.4984], ["C", 0.6667, 1.0, 0.4984], ["C", 0.8333, 0.3333, 0.4984], ["C", 0.0, 0.6667, 0.4984], ["C", 0.0, 0.1667, 0.4984], ["Si", 0.1667, 0.5, 0.4595], ["Si", 0.3333, 0.8333, 0.4595], ["Si", 0.1667, 1.0, 0.4595], ["Si", 0.3333, 0.3333, 0.4595], ["Si", 0.5, 0.6667, 0.4595], ["Si", 0.5, 0.1667, 0.4595], ["Si", 0.6667, 0.5, 0.4595], ["Si", 0.8333, 0.8333, 0.4595], ["Si", 0.6667, 1.0, 0.4595], ["Si", 0.8333, 0.3333, 0.4595], ["Si", 0.0, 0.6667, 0.4595], ["Si", 0.0, 0.1667, 0.4595], ["C", 0.1667, 0.6667, 0.4465], ["C", 0.3333, 0.0, 0.4465], ["C", 0.1667, 0.1667, 0.4465], ["C", 0.3333, 0.5, 0.4465], ["C", 0.5, 0.8333, 0.4465], ["C", 0.5, 0.3333, 0.4465], ["C", 0.6667, 0.6667, 0.4465], ["C", 0.8333, 0.0, 0.4465], ["C", 0.6667, 0.1667, 0.4465], ["C", 0.8333, 0.5, 0.4465], ["C", 0.0, 0.8333, 0.4465], ["C", 0.0, 0.3333, 0.4465], ["Si", 0.1667, 0.6667, 0.4077], ["Si", 0.3333, 0.0, 0.4077], ["Si", 0.1667, 0.1667, 0.4077], ["Si", 0.3333, 0.5, 0.4077], ["Si", 0.5, 0.8333, 0.4077], ["Si", 0.5, 0.3333, 0.4077], ["Si", 0.6667, 0.6667, 0.4077], ["Si", 0.8333, 0.0, 0.4077], ["Si", 0.6667, 0.1667, 0.4077], ["Si", 0.8333, 0.5, 0.4077], ["Si", 0.0, 0.8333, 0.4077], ["Si", 0.0, 0.3333, 0.4077], ["C", 1.0, 0.5, 0.3949], ["C", 0.1667, 0.8333, 0.3949], ["C", 0.0, 0.0, 0.3949], ["C", 0.1667, 0.3333, 0.3949], ["C", 0.3333, 0.6667, 0.3949], ["C", 0.3333, 0.1667, 0.3949], ["C", 0.5, 0.5, 0.3949], ["C", 0.6667, 0.8333, 0.3949], ["C", 0.5, 1.0, 0.3949], ["C", 0.6667, 0.3333, 0.3949], ["C", 0.8333, 0.6667, 0.3949], ["C", 0.8333, 0.1667, 0.3949], ["Si", 1.0, 0.5, 0.356], ["Si", 0.1667, 0.8333, 0.356], ["Si", 0.0, 0.0, 0.356], ["Si", 0.1667, 0.3333, 0.356], ["Si", 0.3333, 0.6667, 0.356], ["Si", 0.3333, 0.1667, 0.356], ["Si", 0.5, 0.5, 0.356], ["Si", 0.6667, 0.8333, 0.356], ["Si", 0.5, 1.0, 0.356], ["Si", 0.6667, 0.3333, 0.356], ["Si", 0.8333, 0.6667, 0.356], ["Si", 0.8333, 0.1667, 0.356], ["C", 0.1667, 0.6667, 0.3431], ["C", 0.3333, 0.0, 0.3431], ["C", 0.1667, 0.1667, 0.3431], ["C", 0.3333, 0.5, 0.3431], ["C", 0.5, 0.8333, 0.3431], ["C", 0.5, 0.3333, 0.3431], ["C", 0.6667, 0.6667, 0.3431], ["C", 0.8333, 0.0, 0.3431], ["C", 0.6667, 0.1667, 0.3431], ["C", 0.8333, 0.5, 0.3431], ["C", 0.0, 0.8333, 0.3431], ["C", 0.0, 0.3333, 0.3431], ["H", 0.1667, 0.6667, 0.3211], ["H", 0.3333, 0.0, 0.3211], ["H", 0.1667, 0.1667, 0.3211], ["H", 0.3333, 0.5, 0.3211], ["H", 0.5, 0.8333, 0.3211], ["H", 0.5, 0.3333, 0.3211], ["H", 0.6667, 0.6667, 0.3211], ["H", 0.8333, 0.0, 0.3211], ["H", 0.6667, 0.1667, 0.3211], ["H", 0.8333, 0.5, 0.3211], ["H", 0.0, 0.8333, 0.3211], ["H", 0.0, 0.3333, 0.3211], ["Si", 0.9995, 0.4994, 0.9991], ["Si", 0.1677, 0.8359, 0.999], ["Si", 0.0123, 0.0051, 0.0008], ["Si", 0.1694, 0.3335, 0.0056], ["Si", 0.3278, 0.6634, 0.9999], ["Si", 0.3421, 0.1747, 1.0], ["Si", 0.4942, 0.5011, 0.0007], ["Si", 0.6574, 0.8276, 0.9996], ["Si", 0.4986, 0.9981, 0.9965], ["Si", 0.6713, 0.3319, 0.9995], ["Si", 0.8304, 0.6676, 0.9974], ["Si", 0.8359, 0.1635, 0.9979], ["C", 0.1641, 0.6668, 0.0125], ["C", 0.335, 0.0027, 0.0119], ["C", 0.1738, 0.1695, 0.0146], ["C", 0.3321, 0.5026, 0.015], ["C", 0.4947, 0.8318, 0.0125], ["C", 0.5063, 0.3382, 0.013], ["C", 0.6644, 0.666, 0.0128], ["C", 0.8351, 0.9972, 0.0113], ["C", 0.6688, 0.1635, 0.0117], ["C", 0.8347, 0.5014, 0.0121], ["C", 0.0002, 0.8329, 0.0125], ["C", 0.9983, 0.3318, 0.0127], ["Si", 0.1661, 0.6671, 0.0514], ["Si", 0.334, 0.0003, 0.0509], ["Si", 0.1681, 0.1669, 0.0528], ["Si", 0.3335, 0.501, 0.0529], ["Si", 0.4989, 0.8335, 0.0512], ["Si", 0.5017, 0.3342, 0.0516], ["Si", 0.6667, 0.6666, 0.0514], ["Si", 0.8331, 0.9991, 0.0509], ["Si", 0.6668, 0.1656, 0.0508], ["Si", 0.8337, 0.5006, 0.0511], ["Si", 0.9997, 0.8327, 0.0513], ["Si", 0.999, 0.333, 0.0519], ["C", 0.1667, 0.5, 0.0645], ["C", 0.3333, 0.8333, 0.0645], ["C", 0.1667, 1.0, 0.0645], ["C", 0.3333, 0.3333, 0.0645], ["C", 0.5, 0.6667, 0.0645], ["C", 0.5, 0.1667, 0.0645], ["C", 0.6667, 0.5, 0.0645], ["C", 0.8333, 0.8333, 0.0645], ["C", 0.6667, 1.0, 0.0645], ["C", 0.8333, 0.3333, 0.0645], ["C", 0.0, 0.6667, 0.0645], ["C", 0.0, 0.1667, 0.0645], ["Si", 0.1667, 0.5, 0.1034], ["Si", 0.3333, 0.8333, 0.1034], ["Si", 0.1667, 1.0, 0.1034], ["Si", 0.3333, 0.3333, 0.1034], ["Si", 0.5, 0.6667, 0.1034], ["Si", 0.5, 0.1667, 0.1034], ["Si", 0.6667, 0.5, 0.1034], ["Si", 0.8333, 0.8333, 0.1034], ["Si", 0.6667, 1.0, 0.1034], ["Si", 0.8333, 0.3333, 0.1034], ["Si", 0.0, 0.6667, 0.1034], ["Si", 0.0, 0.1667, 0.1034], ["C", 0.1667, 0.6667, 0.1164], ["C", 0.3333, 0.0, 0.1164], ["C", 0.1667, 0.1667, 0.1164], ["C", 0.3333, 0.5, 0.1164], ["C", 0.5, 0.8333, 0.1164], ["C", 0.5, 0.3333, 0.1164], ["C", 0.6667, 0.6667, 0.1164], ["C", 0.8333, 0.0, 0.1164], ["C", 0.6667, 0.1667, 0.1164], ["C", 0.8333, 0.5, 0.1164], ["C", 0.0, 0.8333, 0.1164], ["C", 0.0, 0.3333, 0.1164], ["Si", 0.1667, 0.6667, 0.1552], ["Si", 0.3333, 0.0, 0.1552], ["Si", 0.1667, 0.1667, 0.1552], ["Si", 0.3333, 0.5, 0.1552], ["Si", 0.5, 0.8333, 0.1552], ["Si", 0.5, 0.3333, 0.1552], ["Si", 0.6667, 0.6667, 0.1552], ["Si", 0.8333, 0.0, 0.1552], ["Si", 0.6667, 0.1667, 0.1552], ["Si", 0.8333, 0.5, 0.1552], ["Si", 0.0, 0.8333, 0.1552], ["Si", 0.0, 0.3333, 0.1552], ["C", 1.0, 0.5, 0.168], ["C", 0.1667, 0.8333, 0.168], ["C", 0.0, 0.0, 0.168], ["C", 0.1667, 0.3333, 0.168], ["C", 0.3333, 0.6667, 0.168], ["C", 0.3333, 0.1667, 0.168], ["C", 0.5, 0.5, 0.168], ["C", 0.6667, 0.8333, 0.168], ["C", 0.5, 1.0, 0.168], ["C", 0.6667, 0.3333, 0.168], ["C", 0.8333, 0.6667, 0.168], ["C", 0.8333, 0.1667, 0.168], ["Si", 1.0, 0.5, 0.2069], ["Si", 0.1667, 0.8333, 0.2069], ["Si", 0.0, 0.0, 0.2069], ["Si", 0.1667, 0.3333, 0.2069], ["Si", 0.3333, 0.6667, 0.2069], ["Si", 0.3333, 0.1667, 0.2069], ["Si", 0.5, 0.5, 0.2069], ["Si", 0.6667, 0.8333, 0.2069], ["Si", 0.5, 1.0, 0.2069], ["Si", 0.6667, 0.3333, 0.2069], ["Si", 0.8333, 0.6667, 0.2069], ["Si", 0.8333, 0.1667, 0.2069], ["C", 0.1667, 0.6667, 0.2198], ["C", 0.3333, 0.0, 0.2198], ["C", 0.1667, 0.1667, 0.2198], ["C", 0.3333, 0.5, 0.2198], ["C", 0.5, 0.8333, 0.2198], ["C", 0.5, 0.3333, 0.2198], ["C", 0.6667, 0.6667, 0.2198], ["C", 0.8333, 0.0, 0.2198], ["C", 0.6667, 0.1667, 0.2198], ["C", 0.8333, 0.5, 0.2198], ["C", 0.0, 0.8333, 0.2198], ["C", 0.0, 0.3333, 0.2198], ["H", 0.1667, 0.6667, 0.2418], ["H", 0.3333, 0.0, 0.2418], ["H", 0.1667, 0.1667, 0.2418], ["H", 0.3333, 0.5, 0.2418], ["H", 0.5, 0.8333, 0.2418], ["H", 0.5, 0.3333, 0.2418], ["H", 0.6667, 0.6667, 0.2418], ["H", 0.8333, 0.0, 0.2418], ["H", 0.6667, 0.1667, 0.2418], ["H", 0.8333, 0.5, 0.2418], ["H", 0.0, 0.8333, 0.2418], ["H", 0.0, 0.3333, 0.2418], ["N", 0.5008, 0.5307, 0.7763], ["N", 0.2492, 0.5544, 0.9054], ["Nd", 0.1893, 0.8658, 0.7611], ["O", 0.8533, 0.164, 0.964], ["Nd", 0.1368, 0.5598, 0.864], ["O", 0.4562, 0.8775, 0.6637], ["Nd", 0.4425, 0.7728, 0.9304], ["N", 0.7968, 0.3953, 0.7793], ["N", 0.5161, 0.3287, 0.8325], ["O", 0.5688, 0.6332, 0.9109], ["O", 0.1493, 0.3612, 0.5961], ["O", 0.2772, 0.2646, 0.7095], ["Nd", 0.5958, 0.3588, 0.6175], ["N", 0.4838, 0.4873, 0.6014], ["N", 0.8237, 0.6675, 0.9625], ["Nd", 0.2601, 0.6913, 0.6893], ["N", 0.0429, 0.6551, 0.6627], ["Nd", 0.0143, 0.4185, 0.7615], ["O", 0.1301, 0.8001, 0.5969], ["Nd", 0.5897, 0.2015, 0.7993], ["N", 0.8189, 0.5967, 0.5993], ["O", 0.888, 0.9704, 0.7218], ["Nd", 0.7214, 0.3681, 0.8689], ["O", 0.3075, 0.6782, 0.5976], ["O", 0.4858, 0.7087, 0.7169], ["O", 0.7774, 0.9964, 0.9023], ["O", 0.8959, 0.6343, 0.7181], ["O", 0.8533, 0.221, 0.5936], ["N", 0.2715, 0.4783, 0.6678], ["Nd", 0.8338, 0.4513, 0.685], ["O", 0.3052, 0.636, 0.9666], ["O", 0.926, 0.3432, 0.8731], ["O", 0.3689, 0.9268, 0.9065], ["Nd", 0.3803, 0.4485, 0.8847], ["Nd", 0.6032, 0.4611, 0.9393], ["Nd", 0.4605, 0.7146, 0.7633], ["O", 0.5523, 0.3456, 0.6649], ["O", 0.5676, 0.3935, 0.7267], ["O", 0.8323, 0.6202, 0.8485], ["Nd", 0.3094, 0.94, 0.6267], ["Nd", 0.7766, 0.7419, 0.8847], ["O", 0.5548, 0.6651, 0.8517], ["Nd", 0.8976, 0.9978, 0.7678], ["Nd", 0.0162, 0.849, 0.6916], ["O", 0.5325, 0.2526, 0.9025], ["Nd", 0.0188, 0.5296, 0.6193], ["O", 0.6376, 0.8188, 0.9663], ["O", 0.8154, 0.3533, 0.6416], ["N", 0.23, 0.902, 0.7156], ["O", 0.3541, 0.1983, 0.967], ["Nd", 0.191, 0.2173, 0.6256], ["O", 0.4612, 0.4971, 0.9682], ["Nd", 0.6619, 0.1508, 0.9338], ["O", 0.051, 0.0321, 0.968], ["Nd", 0.3703, 0.0355, 0.8656], ["O", 0.1003, 0.2419, 0.774], ["Nd", 0.8493, 0.9237, 0.9429], ["Nd", 0.8608, 0.8014, 0.6252], ["O", 0.3533, 0.1143, 0.78], ["N", 0.5244, 0.0395, 0.6002], ["Nd", 0.4923, 0.5054, 0.6895], ["O", 0.9976, 0.8685, 0.9122], ["Nd", 0.0256, 0.8456, 0.8302], ["O", 0.2099, 0.3939, 0.8499], ["O", 0.9859, 0.3895, 0.7142], ["Nd", 0.6383, 0.9073, 0.838], ["N", 0.1777, 0.0847, 0.85], ["O", 0.6508, 0.9194, 0.7901], ["O", 0.887, 0.0872, 0.6634], ["O", 0.004, 0.4879, 0.9655], ["N", 0.1961, 0.0406, 0.6605], ["Nd", 0.3811, 0.1283, 0.691], ["N", 0.6813, 0.8421, 0.6023], ["Nd", 0.2668, 0.2568, 0.8181], ["Nd", 0.6347, 0.5674, 0.8181], ["O", 0.2136, 0.6535, 0.7637], ["O", 0.1658, 0.838, 0.9653], ["O", 0.0052, 0.0153, 0.5983], ["O", 0.7963, 0.5419, 0.9045], ["Nd", 0.2513, 0.0389, 0.9339], ["N", 0.9586, 0.8261, 0.7812], ["O", 0.2129, 0.8009, 0.8452], ["N", 0.3379, 0.1622, 0.6014], ["Nd", 0.3556, 0.3053, 0.7535], ["N", 0.6842, 0.7216, 0.6645], ["N", 0.4974, 0.9948, 0.9617], ["O", 0.5975, 0.0998, 0.8427], ["Nd", 0.7241, 0.0768, 0.6269], ["Nd", 0.004, 0.1505, 0.8759], ["Nd", 0.4645, 0.6558, 0.6281], ["O", 0.1829, 0.2455, 0.9115], ["Nd", 0.6871, 0.9002, 0.6902], ["O", 0.8571, 0.9315, 0.8467], ["Nd", 0.0758, 0.2594, 0.6904], ["Nd", 0.9951, 0.6598, 0.9348], ["O", 0.6782, 0.3266, 0.9658], ["Nd", 0.1512, 0.3947, 0.9448], ["Nd", 0.757, 0.5662, 0.7549]]}, "structure_after_r2scan": {"lattice_angstrom": [[9.228, 5.328, 0.0], [-9.228, 5.328, 0.0], [0.0, 0.0, 48.683]], "sites_fractional": [["Si", 0.001, 0.4978, 0.5528], ["Si", 0.1584, 0.8301, 0.5637], ["Si", 0.002, 0.006, 0.5651], ["Si", 0.1683, 0.3396, 0.5642], ["Si", 0.3313, 0.6696, 0.5645], ["Si", 0.3325, 0.1611, 0.5659], ["Si", 0.4977, 0.5026, 0.5665], ["Si", 0.6701, 0.8365, 0.5672], ["Si", 0.5021, 0.0042, 0.5664], ["Si", 0.6659, 0.3297, 0.5538], ["Si", 0.8289, 0.6552, 0.5655], ["Si", 0.8373, 0.1743, 0.5621], ["C", 0.1655, 0.6682, 0.5494], ["C", 0.3308, 0.996, 0.5513], ["C", 0.1697, 0.1705, 0.5515], ["C", 0.334, 0.504, 0.5509], ["C", 0.5011, 0.8356, 0.5523], ["C", 0.4994, 0.3333, 0.5514], ["C", 0.6668, 0.666, 0.5521], ["C", 0.8345, 0.0038, 0.5513], ["C", 0.6662, 0.1639, 0.5489], ["C", 0.8332, 0.4977, 0.5478], ["C", 0.9942, 0.832, 0.5515], ["C", 0.0034, 0.3336, 0.5479], ["Si", 0.1679, 0.6678, 0.5102], ["Si", 0.3322, 0.9988, 0.5124], ["Si", 0.1674, 0.1668, 0.5124], ["Si", 0.3348, 0.5015, 0.5122], ["Si", 0.5006, 0.8333, 0.5129], ["Si", 0.4987, 0.3331, 0.5112], ["Si", 0.6666, 0.6678, 0.5129], ["Si", 0.8332, 0.9997, 0.5123], ["Si", 0.6655, 0.1641, 0.5103], ["Si", 0.8332, 0.5006, 0.5089], ["Si", 0.9983, 0.8341, 0.5124], ["Si", 0.0013, 0.3323, 0.5097], ["C", 0.1667, 0.5, 0.4984], ["C", 0.3333, 0.8333, 0.4984], ["C", 0.1667, 1.0, 0.4984], ["C", 0.3333, 0.3333, 0.4984], ["C", 0.5, 0.6667, 0.4984], ["C", 0.5, 0.1667, 0.4984], ["C", 0.6667, 0.5, 0.4984], ["C", 0.8333, 0.8333, 0.4984], ["C", 0.6667, 1.0, 0.4984], ["C", 0.8333, 0.3333, 0.4984], ["C", 0.0, 0.6667, 0.4984], ["C", 0.0, 0.1667, 0.4984], ["Si", 0.1667, 0.5, 0.4595], ["Si", 0.3333, 0.8333, 0.4595], ["Si", 0.1667, 1.0, 0.4595], ["Si", 0.3333, 0.3333, 0.4595], ["Si", 0.5, 0.6667, 0.4595], ["Si", 0.5, 0.1667, 0.4595], ["Si", 0.6667, 0.5, 0.4595], ["Si", 0.8333, 0.8333, 0.4595], ["Si", 0.6667, 1.0, 0.4595], ["Si", 0.8333, 0.3333, 0.4595], ["Si", 0.0, 0.6667, 0.4595], ["Si", 0.0, 0.1667, 0.4595], ["C", 0.1667, 0.6667, 0.4465], ["C", 0.3333, 0.0, 0.4465], ["C", 0.1667, 0.1667, 0.4465], ["C", 0.3333, 0.5, 0.4465], ["C", 0.5, 0.8333, 0.4465], ["C", 0.5, 0.3333, 0.4465], ["C", 0.6667, 0.6667, 0.4465], ["C", 0.8333, 0.0, 0.4465], ["C", 0.6667, 0.1667, 0.4465], ["C", 0.8333, 0.5, 0.4465], ["C", 0.0, 0.8333, 0.4465], ["C", 0.0, 0.3333, 0.4465], ["Si", 0.1667, 0.6667, 0.4077], ["Si", 0.3333, 0.0, 0.4077], ["Si", 0.1667, 0.1667, 0.4077], ["Si", 0.3333, 0.5, 0.4077], ["Si", 0.5, 0.8333, 0.4077], ["Si", 0.5, 0.3333, 0.4077], ["Si", 0.6667, 0.6667, 0.4077], ["Si", 0.8333, 0.0, 0.4077], ["Si", 0.6667, 0.1667, 0.4077], ["Si", 0.8333, 0.5, 0.4077], ["Si", 0.0, 0.8333, 0.4077], ["Si", 0.0, 0.3333, 0.4077], ["C", 1.0, 0.5, 0.3949], ["C", 0.1667, 0.8333, 0.3949], ["C", 0.0, 0.0, 0.3949], ["C", 0.1667, 0.3333, 0.3949], ["C", 0.3333, 0.6667, 0.3949], ["C", 0.3333, 0.1667, 0.3949], ["C", 0.5, 0.5, 0.3949], ["C", 0.6667, 0.8333, 0.3949], ["C", 0.5, 1.0, 0.3949], ["C", 0.6667, 0.3333, 0.3949], ["C", 0.8333, 0.6667, 0.3949], ["C", 0.8333, 0.1667, 0.3949], ["Si", 1.0, 0.5, 0.356], ["Si", 0.1667, 0.8333, 0.356], ["Si", 0.0, 0.0, 0.356], ["Si", 0.1667, 0.3333, 0.356], ["Si", 0.3333, 0.6667, 0.356], ["Si", 0.3333, 0.1667, 0.356], ["Si", 0.5, 0.5, 0.356], ["Si", 0.6667, 0.8333, 0.356], ["Si", 0.5, 1.0, 0.356], ["Si", 0.6667, 0.3333, 0.356], ["Si", 0.8333, 0.6667, 0.356], ["Si", 0.8333, 0.1667, 0.356], ["C", 0.1667, 0.6667, 0.3431], ["C", 0.3333, 0.0, 0.3431], ["C", 0.1667, 0.1667, 0.3431], ["C", 0.3333, 0.5, 0.3431], ["C", 0.5, 0.8333, 0.3431], ["C", 0.5, 0.3333, 0.3431], ["C", 0.6667, 0.6667, 0.3431], ["C", 0.8333, 0.0, 0.3431], ["C", 0.6667, 0.1667, 0.3431], ["C", 0.8333, 0.5, 0.3431], ["C", 0.0, 0.8333, 0.3431], ["C", 0.0, 0.3333, 0.3431], ["H", 0.1667, 0.6667, 0.3211], ["H", 0.3333, 0.0, 0.3211], ["H", 0.1667, 0.1667, 0.3211], ["H", 0.3333, 0.5, 0.3211], ["H", 0.5, 0.8333, 0.3211], ["H", 0.5, 0.3333, 0.3211], ["H", 0.6667, 0.6667, 0.3211], ["H", 0.8333, 0.0, 0.3211], ["H", 0.6667, 0.1667, 0.3211], ["H", 0.8333, 0.5, 0.3211], ["H", 0.0, 0.8333, 0.3211], ["H", 0.0, 0.3333, 0.3211], ["Si", 0.0006, 0.5013, 0.9982], ["Si", 0.1669, 0.8371, 0.9986], ["Si", 0.0107, 0.0061, 0.0005], ["Si", 0.1662, 0.3323, 0.0099], ["Si", 0.3278, 0.6662, 0.0001], ["Si", 0.3416, 0.1733, 0.0002], ["Si", 0.4903, 0.4973, 0.0003], ["Si", 0.6563, 0.827, 0.999], ["Si", 0.4968, 0.9979, 0.9965], ["Si", 0.6703, 0.333, 0.9996], ["Si", 0.8313, 0.6691, 0.9975], ["Si", 0.8323, 0.1608, 0.9972], ["C", 0.1637, 0.668, 0.0122], ["C", 0.3336, 0.0018, 0.0121], ["C", 0.1729, 0.1696, 0.0147], ["C", 0.33, 0.5023, 0.0148], ["C", 0.4952, 0.8322, 0.0123], ["C", 0.5049, 0.3377, 0.0132], ["C", 0.6619, 0.6641, 0.012], ["C", 0.8332, 0.9963, 0.011], ["C", 0.6677, 0.1641, 0.0114], ["C", 0.8355, 0.5023, 0.0117], ["C", 1.0, 0.8343, 0.0123], ["C", 0.9968, 0.3311, 0.0118], ["Si", 0.1658, 0.6678, 0.0512], ["Si", 0.3339, 0.0001, 0.0509], ["Si", 0.168, 0.166, 0.0532], ["Si", 0.3339, 0.5014, 0.0533], ["Si", 0.4988, 0.8336, 0.0511], ["Si", 0.502, 0.3342, 0.0516], ["Si", 0.6663, 0.6659, 0.051], ["Si", 0.8321, 0.9982, 0.0508], ["Si", 0.6663, 0.1651, 0.0506], ["Si", 0.834, 0.5013, 0.0508], ["Si", 0.9994, 0.8327, 0.0511], ["Si", 0.998, 0.3329, 0.0523], ["C", 0.1667, 0.5, 0.0645], ["C", 0.3333, 0.8333, 0.0645], ["C", 0.1667, 1.0, 0.0645], ["C", 0.3333, 0.3333, 0.0645], ["C", 0.5, 0.6667, 0.0645], ["C", 0.5, 0.1667, 0.0645], ["C", 0.6667, 0.5, 0.0645], ["C", 0.8333, 0.8333, 0.0645], ["C", 0.6667, 1.0, 0.0645], ["C", 0.8333, 0.3333, 0.0645], ["C", 0.0, 0.6667, 0.0645], ["C", 0.0, 0.1667, 0.0645], ["Si", 0.1667, 0.5, 0.1034], ["Si", 0.3333, 0.8333, 0.1034], ["Si", 0.1667, 1.0, 0.1034], ["Si", 0.3333, 0.3333, 0.1034], ["Si", 0.5, 0.6667, 0.1034], ["Si", 0.5, 0.1667, 0.1034], ["Si", 0.6667, 0.5, 0.1034], ["Si", 0.8333, 0.8333, 0.1034], ["Si", 0.6667, 1.0, 0.1034], ["Si", 0.8333, 0.3333, 0.1034], ["Si", 0.0, 0.6667, 0.1034], ["Si", 0.0, 0.1667, 0.1034], ["C", 0.1667, 0.6667, 0.1164], ["C", 0.3333, 0.0, 0.1164], ["C", 0.1667, 0.1667, 0.1164], ["C", 0.3333, 0.5, 0.1164], ["C", 0.5, 0.8333, 0.1164], ["C", 0.5, 0.3333, 0.1164], ["C", 0.6667, 0.6667, 0.1164], ["C", 0.8333, 0.0, 0.1164], ["C", 0.6667, 0.1667, 0.1164], ["C", 0.8333, 0.5, 0.1164], ["C", 0.0, 0.8333, 0.1164], ["C", 0.0, 0.3333, 0.1164], ["Si", 0.1667, 0.6667, 0.1552], ["Si", 0.3333, 0.0, 0.1552], ["Si", 0.1667, 0.1667, 0.1552], ["Si", 0.3333, 0.5, 0.1552], ["Si", 0.5, 0.8333, 0.1552], ["Si", 0.5, 0.3333, 0.1552], ["Si", 0.6667, 0.6667, 0.1552], ["Si", 0.8333, 0.0, 0.1552], ["Si", 0.6667, 0.1667, 0.1552], ["Si", 0.8333, 0.5, 0.1552], ["Si", 0.0, 0.8333, 0.1552], ["Si", 0.0, 0.3333, 0.1552], ["C", 1.0, 0.5, 0.168], ["C", 0.1667, 0.8333, 0.168], ["C", 0.0, 0.0, 0.168], ["C", 0.1667, 0.3333, 0.168], ["C", 0.3333, 0.6667, 0.168], ["C", 0.3333, 0.1667, 0.168], ["C", 0.5, 0.5, 0.168], ["C", 0.6667, 0.8333, 0.168], ["C", 0.5, 1.0, 0.168], ["C", 0.6667, 0.3333, 0.168], ["C", 0.8333, 0.6667, 0.168], ["C", 0.8333, 0.1667, 0.168], ["Si", 1.0, 0.5, 0.2069], ["Si", 0.1667, 0.8333, 0.2069], ["Si", 0.0, 0.0, 0.2069], ["Si", 0.1667, 0.3333, 0.2069], ["Si", 0.3333, 0.6667, 0.2069], ["Si", 0.3333, 0.1667, 0.2069], ["Si", 0.5, 0.5, 0.2069], ["Si", 0.6667, 0.8333, 0.2069], ["Si", 0.5, 1.0, 0.2069], ["Si", 0.6667, 0.3333, 0.2069], ["Si", 0.8333, 0.6667, 0.2069], ["Si", 0.8333, 0.1667, 0.2069], ["C", 0.1667, 0.6667, 0.2198], ["C", 0.3333, 0.0, 0.2198], ["C", 0.1667, 0.1667, 0.2198], ["C", 0.3333, 0.5, 0.2198], ["C", 0.5, 0.8333, 0.2198], ["C", 0.5, 0.3333, 0.2198], ["C", 0.6667, 0.6667, 0.2198], ["C", 0.8333, 0.0, 0.2198], ["C", 0.6667, 0.1667, 0.2198], ["C", 0.8333, 0.5, 0.2198], ["C", 0.0, 0.8333, 0.2198], ["C", 0.0, 0.3333, 0.2198], ["H", 0.1667, 0.6667, 0.2418], ["H", 0.3333, 0.0, 0.2418], ["H", 0.1667, 0.1667, 0.2418], ["H", 0.3333, 0.5, 0.2418], ["H", 0.5, 0.8333, 0.2418], ["H", 0.5, 0.3333, 0.2418], ["H", 0.6667, 0.6667, 0.2418], ["H", 0.8333, 0.0, 0.2418], ["H", 0.6667, 0.1667, 0.2418], ["H", 0.8333, 0.5, 0.2418], ["H", 0.0, 0.8333, 0.2418], ["H", 0.0, 0.3333, 0.2418], ["N", 0.5128, 0.5037, 0.7719], ["N", 0.2463, 0.5384, 0.9076], ["Nd", 0.2105, 0.8505, 0.7626], ["O", 0.8445, 0.1573, 0.9634], ["Nd", 0.1252, 0.5126, 0.8659], ["O", 0.4512, 0.8681, 0.6614], ["Nd", 0.4475, 0.7704, 0.9312], ["N", 0.7977, 0.3617, 0.7748], ["N", 0.5171, 0.3265, 0.8329], ["O", 0.5622, 0.6276, 0.9108], ["O", 0.1501, 0.3507, 0.5968], ["O", 0.2393, 0.2215, 0.7123], ["Nd", 0.591, 0.351, 0.6172], ["N", 0.4867, 0.4873, 0.6011], ["N", 0.8279, 0.6748, 0.9623], ["Nd", 0.2765, 0.6834, 0.6879], ["N", 0.057, 0.632, 0.6616], ["Nd", 0.0298, 0.4011, 0.762], ["O", 0.1365, 0.8005, 0.5969], ["Nd", 0.5867, 0.2015, 0.8008], ["N", 0.8279, 0.6031, 0.599], ["O", 0.8764, 0.916, 0.72], ["Nd", 0.713, 0.3821, 0.8718], ["O", 0.3056, 0.6729, 0.5976], ["O", 0.4893, 0.7001, 0.7154], ["O", 0.7957, 0.9697, 0.9009], ["O", 0.8317, 0.5813, 0.7082], ["O", 0.8522, 0.2197, 0.594], ["N", 0.2924, 0.4767, 0.6674], ["Nd", 0.8693, 0.426, 0.6826], ["O", 0.3099, 0.6402, 0.9668], ["O", 0.9005, 0.3471, 0.8745], ["O", 0.392, 0.9351, 0.9067], ["Nd", 0.3796, 0.4249, 0.8874], ["Nd", 0.613, 0.4754, 0.9404], ["Nd", 0.4716, 0.6899, 0.761], ["O", 0.4824, 0.3078, 0.6588], ["O", 0.5303, 0.3293, 0.7235], ["O", 0.8108, 0.6073, 0.8475], ["Nd", 0.3096, 0.9356, 0.6268], ["Nd", 0.7666, 0.7398, 0.8839], ["O", 0.5601, 0.6722, 0.8489], ["Nd", 0.913, 0.9672, 0.7648], ["Nd", 0.0075, 0.8162, 0.6923], ["O", 0.5346, 0.2805, 0.907], ["Nd", 0.0093, 0.5398, 0.6174], ["O", 0.6375, 0.8183, 0.9655], ["O", 0.7991, 0.3571, 0.6387], ["N", 0.2202, 0.8761, 0.7164], ["O", 0.3536, 0.1952, 0.9675], ["Nd", 0.2137, 0.2194, 0.6255], ["O", 0.4462, 0.4848, 0.9678], ["Nd", 0.656, 0.1569, 0.9359], ["O", 0.0514, 0.04, 0.9681], ["Nd", 0.3575, 0.9669, 0.8625], ["O", 0.099, 0.2178, 0.775], ["Nd", 0.8531, 0.9202, 0.9437], ["Nd", 0.8575, 0.8046, 0.6242], ["O", 0.3579, 0.1033, 0.7814], ["N", 0.5231, 0.0362, 0.6007], ["Nd", 0.5077, 0.499, 0.6868], ["O", 0.014, 0.8882, 0.911], ["Nd", 0.0177, 0.809, 0.83], ["O", 0.1974, 0.3398, 0.8539], ["O", 0.0281, 0.3981, 0.715], ["Nd", 0.6694, 0.9033, 0.8321], ["N", 0.1892, 0.0406, 0.8511], ["O", 0.6752, 0.8678, 0.7863], ["O", 0.8456, 0.1201, 0.6707], ["O", 0.0101, 0.4914, 0.9645], ["N", 0.1634, 0.0154, 0.6598], ["Nd", 0.3539, 0.1132, 0.6911], ["N", 0.6825, 0.8449, 0.6024], ["Nd", 0.2654, 0.2187, 0.8208], ["Nd", 0.6248, 0.5582, 0.8169], ["O", 0.2314, 0.6359, 0.7672], ["O", 0.1649, 0.841, 0.9648], ["O", 0.0108, 0.0171, 0.5988], ["O", 0.8004, 0.5593, 0.9051], ["Nd", 0.2662, 0.0431, 0.9338], ["N", 0.9954, 0.8212, 0.7818], ["O", 0.1844, 0.7426, 0.8479], ["N", 0.345, 0.1578, 0.6005], ["Nd", 0.3384, 0.2745, 0.7538], ["N", 0.6802, 0.7172, 0.6621], ["N", 0.4902, 0.9916, 0.9615], ["O", 0.5665, 0.0444, 0.8354], ["Nd", 0.7191, 0.0716, 0.6264], ["Nd", 0.0345, 0.0983, 0.8799], ["Nd", 0.4656, 0.6532, 0.6269], ["O", 0.2094, 0.2382, 0.9142], ["Nd", 0.6901, 0.8896, 0.6903], ["O", 0.878, 0.9182, 0.8462], ["Nd", 0.0893, 0.2622, 0.6873], ["Nd", 0.9963, 0.6652, 0.9354], ["O", 0.6771, 0.3315, 0.9659], ["Nd", 0.1769, 0.4057, 0.9464], ["Nd", 0.7234, 0.4976, 0.7484]]}, "definitions": "The barrier for holes is the channel's valence edge less the insulator's, and that for electrons is the insulator's conduction edge less the channel's. By our own rule, the glass's valence edge passes over one filled level for every 20 anions, which in oxides usually puts it 0.2 to 0.7 eV under the highest, and with nitrogen can put it further. Its conduction edge passes over up to as many empty levels that are spread over fewer than ten atoms.", "run_times": ["r²SCAN and HSE06 on the channel's crystal in our DFT code (8 atoms): 8 s on 16 vCPUs (Intel Xeon).", "melt, quench and vibrations of the glass with PET-MAD, 6 runs (92 atoms): 1,351 to 1,465 s each on 4 vCPUs (AMD EPYC).", "r²SCAN relaxation of the glass in our DFT code, 6 runs (92 atoms): 174 to 1,582 s each on 16 vCPUs (AMD EPYC, Intel Xeon).", "levels of the glass in our DFT code, once with HSE06 and twice with dielectric-dependent PBE0, 6 runs (92 atoms): 245 to 805 s each on 16 vCPUs (AMD EPYC, Intel Xeon).", "melt and quench of the insulator on the channel with PET-MAD, 10 runs (266 atoms): 757 to 1,638 s each on 16 vCPUs (AMD EPYC, Intel Xeon).", "r²SCAN relaxation of the stack in our DFT code, 10 runs (362 atoms): 244 to 1,199 s each on 16 vCPUs (AMD EPYC, Intel Xeon)."]}